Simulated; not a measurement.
{"formula": "CdGaCrO4", "space_group": "Imma", "property": "Bader charges", "method": {"name": "r²SCAN+U (U = 1 eV on Cr), with Bader's analysis of the density", "program": "our DFT code", "known_error": "In our tests on over 100 crystals, our DFT code's and VASP's mean charges of an element differed by 0.01 e in the median, and by about 0.3 e at most, in perchlorates, where our DFT code's match a calculation with all the electrons."}, "notes": ["A Bader charge is not an oxidation state: in a salt it's usually smaller, and in an alloy it also counts how the atoms share the space.", "Our own script averages the atoms' charges, and gives any maximum of the density on a bond between two like atoms of a non-metal or metalloid to those atoms.", "The remaining notes are on the crystal's structure and ground state.", "In our tests on oxides, the gap in r²SCAN with a U missed measured ones by 0.5 eV on average, and was about as often too wide as too narrow.", "r²SCAN+U can choose the wrong magnetic order, or give one to a crystal that really has none."], "structure": {"cell": {"a": 6.067, "b": 6.119, "c": 8.627}, "sites": [["Cd", "4e", 0, 0.25, 0.6262], ["Ga", "4c", 0.25, 0.25, 0.25], ["Cr", "4a", 0, 0, 0], ["O", "8h", 0, 0.037, 0.2323], ["O", "8i", 0.2138, 0.25, 0.0193]], "relaxed_in": "r²SCAN+U (U = 1 eV on Cr)", "starting_structure": "a calculated one from the Alexandria database"}, "values": {"mean_charges_e": {"Cd": 1.28, "Ga": 1.98, "Cr": 1.86, "O": -1.28}, "mean_basin_volumes_Å3": {"Cd": 16.2, "Ga": 7.3, "Cr": 8.0, "O": 12.1}}, "ground_state": {"method": "r²SCAN+U", "program": "our DFT code", "energy_above_hull_meV_per_atom": 0, "magnetic_order": "antiferromagnetic"}, "run_times": {"this_property": ["Our DFT code, r²SCAN+U single point with Bader charges (28 atoms, 108 k-points, spin-polarised): 36 s on 16 vCPUs (AMD EPYC)."]}}